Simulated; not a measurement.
{"formula": "BP", "space_group": "F-43m", "property": "quasiparticle band gap", "method": {"name": "G₀W₀ from r²SCAN, without phonons or spin–orbit coupling", "program": "dft", "known_error": "In our tests on 44 semiconductors without heavy atoms, none an oxide, G₀W₀ from r²SCAN missed the measured band gap by 0.15 eV on average, and was more often too wide."}, "notes": ["The DFT code gives the quasiparticle levels, and our own scripts extrapolate them in plane waves and k-points and interpolate them onto a denser mesh of k-points.", "Coordinates of k are in the reciprocal axes of the conventional cell."], "values": {"band_gap_eV": 2.15, "gap_type": "indirect", "valence_top_at": "Γ", "conduction_bottom_at": "near k = (0.83, 0, 0)", "least_direct_gap_eV": 4.52, "least_direct_gap_at": "Γ", "numerical_error_eV": 0.06, "quasiparticle_weight_at_valence_top": 0.8, "quasiparticle_weight_at_conduction_bottom": 0.81, "gap_between_the_same_states_in_r²SCAN_eV": 1.41, "gap_between_the_same_states_with_bare_exchange_eV": 7.1}, "measured": ["The measured band gap is 2 eV, at 300 K, taken here to be of the form with space group F-43m (quoted by Camargo-Martínez and Baquero, arXiv:1206.3780, 2012).", "The measured least direct gap is 4.25 eV, at an unstated temperature, by photoreflectance and electroreflectance, on an epitaxial film (Schroten et al., Journal of Applied Physics, 1998).", "A measured gap includes the effects of vibrations and of spin–orbit coupling, which usually narrow it, and an optical one is lower again by the exciton's binding. Where the gap is indirect, a value that isn't said to be direct or indirect may be the lowest direct gap.", "Measured: band gap 2.0 eV (zinc blende).", "Measured: band gap 2.1 eV (indirect)."], "structure": {"cell": {"a": 4.537}, "sites": [["B", "4a", 0, 0, 0], ["P", "4c", 0.25, 0.25, 0.25]], "relaxed_in": "r²SCAN", "starting_structure": "a measured one from the Crystallography Open Database"}, "ground_state": {"method": "r²SCAN", "program": "dft", "energy_above_hull_meV_per_atom": 0, "band_gap_eV": 1.41, "magnetic_order": "none"}, "notes_on_the_results": {"notes": ["On 512 k-points, with the screening and the empty bands cut off at 100 eV, G₀W₀'s gap is an unconverged 1.94 eV. Extrapolating the mesh, from 216 and 512 points, changes that by +0.01 eV. Extrapolating the basis, by runs with harder PAW files and cutoffs of up to 600 eV on a coarser mesh, changes it by +0.20 eV. An edge lies between the mesh's points, where the correction is interpolated. The numerical error is about ±0.06 eV, mostly from the basis."]}, "run_times": {"this_property": ["G₀W₀@r²SCAN quasiparticle energies with their ground state, 6 runs (2 atoms): from 2 s (16 k-points, 57 bands, 100 eV screening cutoff) to 27 s (16 k-points, 783 bands, 600 eV screening cutoff) on 4 vCPUs (Intel Xeon), summing to 80 s.", "r²SCAN single point with band energies (2 atoms, 7×7×7 k-mesh, bands at 38 k-points): 1 s on 4 vCPUs (Intel Xeon).", "Together these used 5.4 vCPU-minutes."]}}